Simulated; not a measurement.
{"formula": "Ra2AsBr", "space_group": "R-3m", "property": "electric field gradients and quadrupole couplings", "method": {"name": "r²SCAN+rVV10", "program": "dft", "known_error": "In our tests on 74 crystals, 83 quadrupole couplings of various elements lay typically 10% from the measured ones, and within 25% four times in five, though small ones can be far off."}, "notes": ["The gradients are for atoms at rest. Vzz is the tensor's principal value of largest size. A coupling is the size of eQVzz/h, for the isotope's tabulated quadrupole moment Q (Stone, IAEA, INDC(NDS)-0833, 2021).", "We haven't compared a gradient at Ra with measurement, so the known error doesn't cover it.", "The values leave out spin–orbit coupling.", "The remaining notes are on the crystal's structure and ground state.", "Nearly all the compounds of Ra from which the hull is built are copies of like elements' compounds, so a missing competing phase is likelier than usual.", "The gap in r²SCAN+rVV10 is typically 20 to 30% too narrow, by our tests."], "values": {"sites": {"Ra": {"Vzz_1e21_V_per_m2": 11.4, "asymmetry": 0.0}, "As": {"Vzz_1e21_V_per_m2": 2.7, "asymmetry": 0.0, "isotope": "75As", "quadrupole_coupling_size_MHz": 20.3, "highest_NQR_line_MHz": 10.2}, "Br": {"Vzz_1e21_V_per_m2": -2.1, "asymmetry": 0.0, "Vzz_axis": "along c", "isotope": "79Br", "quadrupole_coupling_size_MHz": 15.7, "highest_NQR_line_MHz": 7.85}}}, "structure": {"cell": {"a": 4.906, "c": 23.971}, "sites": [["Ra", "6c", 0, 0, 0.2598], ["As", "3a", 0, 0, 0], ["Br", "3b", 0, 0, 0.5]], "relaxed_in": "r²SCAN+rVV10", "starting_structure": "a guess, made by putting other elements into another crystal's structure, with its cell estimated from like compounds, by learned potentials and a fit to DFT's volumes"}, "ground_state": {"method": "r²SCAN+rVV10", "program": "dft", "energy_above_hull_meV_per_atom": 0, "magnetic_order": "none"}, "notes_on_the_results": {"notes": ["By Löwdin's projections, Br's p orbital along the axis of Vzz holds 1.80 electrons, and the two across it 1.80 each on average. These counts move charge from anions to cations, so they compare only between sites with like neighbours, and to about 0.03 electron. In our tests an imbalance of under 0.2 electron followed the gradient poorly."]}, "run_times": {"this_property": ["r²SCAN+rVV10 single point with electric field gradients (4 atoms, 256 k-points): 26 s on 4 vCPUs (Intel Xeon).", "r²SCAN+rVV10 single point (4 atoms, 256 k-points): 20 s on 4 vCPUs (Intel Xeon).", "Together these used 3.1 vCPU-minutes."]}}